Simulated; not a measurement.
{"formula": "CsTi3O(PO4)(P2O7)2", "space_group": "Cm", "property": "refractive index and optical absorption", "method": {"name": "r²SCAN by independent particles, moved to HSE06's gap, without excitons, local fields, phonons or spin–orbit coupling", "program": "dft", "known_error": "In our tests on 54 crystals with direct gaps over 1.2 eV, it missed the refractive index measured below the gap by 3% on average, while Abbe numbers were about a quarter too high, and absorption near the edge was often only half the measured."}, "notes": ["The onsets share the error of HSE06's gap. In our tests on 35 oxides of early transition metals to which it gave over 4 eV, HSE06's gap was always wider than the measured one, mostly an edge of absorption, by 1.0 eV on average.", "Coordinates of k are in the reciprocal axes of the conventional cell.", "The remaining notes are on the crystal's structure and ground state.", "In a wide-gap oxide of Ti, V, Nb, Ta, Mo or W, the gap in r²SCAN is typically 0 to 15% below the measured edge of absorption, by our tests."], "values": {"refractive_index_at_long_wavelengths": 1.75, "electronic_permittivity": 3.05, "refractive_index_at_589_nm": 1.79, "refractive_index_at_589_nm_by_polarisation": {"along c": 1.76, "perpendicular to the bc plane": 1.79, "along b": 1.81}, "birefringence_at_long_wavelengths": 0.045, "birefringence_at_589_nm": 0.053, "abbe_number": 26, "onset_of_direct_absorption_at_1_per_μm_eV": 4.78, "onset_above_band_gap_eV": 0.14, "onset_of_direct_absorption_at_10_per_μm_eV": 4.87, "direct_absorption_at_589_nm_per_μm": 0, "efficiency_of_an_ideal_solar_cell_0.5_μm_thick_by_direct_absorption_percent": 0.0}, "structure": {"cell": {"a": 9.378, "b": 14.194, "c": 6.338, "beta": 105.8}, "sites": [["Cs", "2a", -0.0006, 0, 0.002], ["Ti", "2a", 0.3319, 0, 0.6798], ["Ti", "4b", 0.2309, 0.3769, 0.3431], ["P", "2a", 0.4283, 0, 0.221], ["P", "4b", 0.0975, 0.185, 0.5246], ["P", "4b", 0.1338, 0.3537, 0.794], ["O", "2a", 0.3251, 0, 0.3718], ["O", "2a", 0.3287, 0, 0.9845], ["O", "2a", 0.7829, 0, 0.3394], ["O", "4b", 0.024, 0.4109, 0.2623], ["O", "4b", 0.0965, 0.2454, 0.7384], ["O", "4b", 0.1717, 0.2408, 0.3825], ["O", "4b", 0.1792, 0.0954, 0.6191], ["O", "4b", 0.2177, 0.3558, 0.0341], ["O", "4b", 0.2345, 0.3878, 0.6584], ["O", "4b", 0.4374, 0.3374, 0.4119], ["O", "4b", 0.4864, 0.0955, 0.7432]], "relaxed_in": "r²SCAN", "starting_structure": "a calculated one from the Materials Project"}, "ground_state": {"method": "r²SCAN", "program": "dft", "energy_above_hull_meV_per_atom": 0, "magnetic_order": "none"}, "notes_on_the_results": {"notes": ["Every transition is moved up by 1.30 eV, which makes the least direct gap 4.66 eV, as in HSE06. The band gap in HSE06 is 4.64 eV, and without phonons nothing is absorbed between the two.", "The transition across r²SCAN's least direct gap, at a point near k = (0.5, 0, −0.06), is weak: its Kane energy 2|p|²/m is 0.02 eV, as a mean over polarisations. The first transition at that point whose mean Kane energy is 1 eV or more lies 2.14 eV higher.", "The polarisations' onsets lie close together: their spread, from where one reaches 1 per μm to where all do, is 0.07 eV.", "Up to 12 eV, the mean ε₂, smoothed, has peaks of 4.4 at 5.4 eV, 1.7 at 6.7 eV and 1.3 at 8.3 eV."]}, "run_times": {"this_property": ["HSE06 single point with band energies (28 atoms, 12 k-points, bands at 6 k-points): 52 s on 16 vCPUs (AMD EPYC).", "r²SCAN single point with independent-particle optics (28 atoms, 45 k-points, 101 empty bands): 14 min on 4 vCPUs (AMD EPYC).", "r²SCAN single point with independent-particle optics (28 atoms, 45 k-points, 1 k-point for the optics, 60 empty bands): 29 s on 16 vCPUs (AMD EPYC).", "Together these used 76 vCPU-minutes."]}}